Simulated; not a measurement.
{"formula": "Pd15Sn4Sb", "space_group": "P4/mmm", "property": "electric field gradients and quadrupole couplings", "method": {"name": "r²SCAN", "program": "our DFT code", "known_error": "In our tests on 74 crystals, 83 quadrupole couplings of various elements lay typically 10% from the measured ones, and within 25% four times in five, though small ones can be far off."}, "notes": ["The gradients are for atoms at rest. Vzz is the tensor's principal value of largest size. A coupling is the size of eQVzz/h, for the isotope's tabulated quadrupole moment Q (Stone, IAEA, INDC(NDS)-0833, 2021). A site's number counts its element's sites in the structure's order.", "Spin–orbit coupling is left out, which can move the gradients at and beside Sn and Sb. In our tests it moved some heavy elements' by next to nothing, and Bi's in Bi₂Se₃ by over half."], "caution": "Some of these results are doubtful; see the notes after them.", "values": {"sites": {"Pd1": {"Vzz_1e21_V_per_m2": -9.08, "asymmetry": 0.0, "isotope": "105Pd", "quadrupole_coupling_size_MHz": 145, "highest_NQR_line_MHz": 43.5}, "Pd2": {"Vzz_1e21_V_per_m2": -8.09, "asymmetry": 0.03, "isotope": "105Pd", "quadrupole_coupling_size_MHz": 129, "highest_NQR_line_MHz": 38.7}, "Pd3": {"Vzz_1e21_V_per_m2": -7.81, "asymmetry": 0.0, "isotope": "105Pd", "quadrupole_coupling_size_MHz": 125, "highest_NQR_line_MHz": 37.4}, "Pd4": {"Vzz_1e21_V_per_m2": -7.81, "asymmetry": 0.0, "isotope": "105Pd", "quadrupole_coupling_size_MHz": 125, "highest_NQR_line_MHz": 37.4}, "Pd5": {"Vzz_1e21_V_per_m2": -8.2, "asymmetry": 0.03, "isotope": "105Pd", "quadrupole_coupling_size_MHz": 131, "highest_NQR_line_MHz": 39.2}, "Pd6": {"Vzz_1e21_V_per_m2": -8.07, "asymmetry": 0.01, "isotope": "105Pd", "quadrupole_coupling_size_MHz": 129, "highest_NQR_line_MHz": 38.7}, "Sn1": {"Vzz_1e21_V_per_m2": null}, "Sn2": {"Vzz_1e21_V_per_m2": null}, "Sb": {"Vzz_1e21_V_per_m2": 1.58, "asymmetry": 0.0, "Vzz_axis": "along c", "isotope": "121Sb", "quadrupole_coupling_size_MHz": 20.8, "highest_NQR_line_MHz": 6.24}}}, "structure": {"cell": {"a": 4.005, "c": 20.022}, "sites": [["Pd", "1a", 0, 0, 0], ["Pd", "2e", 0, 0.5, 0.5], ["Pd", "2g", 0, 0, 0.1993], ["Pd", "2g", 0, 0, 0.3998], ["Pd", "4i", 0, 0.5, 0.1], ["Pd", "4i", 0, 0.5, 0.3], ["Sn", "2h", 0.5, 0.5, 0.202], ["Sn", "2h", 0.5, 0.5, 0.4006], ["Sb", "1c", 0.5, 0.5, 0]], "relaxed_in": "r²SCAN", "starting_structure": "a calculated one from the Alexandria database"}, "ground_state": {"method": "r²SCAN", "program": "our DFT code", "energy_above_hull_meV_per_atom": 7, "magnetic_order": "none"}, "notes_on_the_results": {"notes": ["In 10²¹ V/m², Vzz comes out as −0.03 (asymmetry 0.00) at Sn1 and +0.03 (asymmetry 0.00) at Sn2. That isn't given as a value, since it changes much with the k-points.", "At Sb, a coarser mesh of k-points changes the gradient by 14%.", "By Löwdin's projections, Sb's p orbital along the axis of Vzz holds 1.02 electrons, and the two across it 1.04 each on average. These counts move charge from anions to cations, so they compare only between sites with like neighbours, and to about 0.03 electron. In our tests an imbalance of under 0.2 electron followed the gradient poorly.", "The gradient at Pd1, Pd2, Pd3, Pd4, Pd5 and Pd6 is what is left of large parts that cancel. In our repeats of gradients over 0.3 × 10²¹ V/m² that passed our other checks, our DFT code's and VASP's sizes differed by over a quarter at 3 of 36 sites of Pd and 12 of 55 of Pt.", "At Pd1, Pd2, Pd3, Pd4, Pd5 and Pd6, a coarser mesh of k-points may change the gradient by up to a quarter, or by 0.04 × 10²¹ V/m² where it is small."]}, "run_times": {"this_property": ["Our DFT code, r²SCAN single point with electric field gradients, 2 runs (20 atoms): 21 s (288 k-points) and 44 s (576 k-points) on 16 vCPUs (Intel Xeon).", "Our DFT code, r²SCAN single point (20 atoms, 676 k-points): 23 s on 16 vCPUs (AMD EPYC).", "Together these used 23 vCPU-minutes."]}}